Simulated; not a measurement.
{"formula": "NiCr3P6Te2O24", "space_group": "P1", "property": "band gap and magnetic moments under pressure", "method": {"name": "r²SCAN+U (U = 2.4 eV on Ni and 1 eV on Cr), from cells of slightly less and more volume with the shape and atoms relaxed, at 0 K", "program": "dft", "known_error": "In our tests of r²SCAN on nine mostly stiff crystals without moments, the gap's dE/d ln V was on average 1.0 eV from the measured one and its dE/dP 7 meV per GPa, though a soft crystal's error per GPa can be many times that, and those tests say nothing of a magnet's slopes."}, "notes": ["The slopes leave out spin–orbit coupling, which can change them.", "The remaining notes are on the crystal's structure and ground state.", "In our tests on oxides, the gap in r²SCAN with a U missed measured ones by 0.5 eV on average, and was about as often too wide as too narrow.", "With spin–orbit coupling a gap in r²SCAN+U is usually too narrow, so it needn't be nearer the real one than the gap without.", "r²SCAN+U can choose the wrong magnetic order, or give one to a crystal that really has none."], "caution": "Some of these results are doubtful; see the notes after them.", "values": {"gap_slope_with_pressure_meV_per_GPa": null, "gap_slope_with_log_volume_eV": null, "least_direct_gap_slope_with_log_volume_eV": null, "log_moment_slope_with_log_volume": 0.05, "hydrostatic_bulk_modulus_GPa": 57.1}, "structure": {"cell": {"a": 8.428, "b": 8.441, "c": 8.728, "alpha": 61.32, "beta": 62.02, "gamma": 60.13}, "sites": [["Ni", "1a", 0, 0, 0], ["Cr", "1a", 0.2911, 0.3028, 0.1046], ["Cr", "1a", 0.5023, 0.5091, 0.4824], ["Cr", "1a", 0.7999, 0.7982, 0.5891], ["P", "1a", 0.1299, 0.691, 0.7733], ["P", "1a", 0.1868, 0.6121, 0.2889], ["P", "1a", 0.4138, 0.1146, 0.7849], ["P", "1a", 0.6027, 0.9144, 0.2845], ["P", "1a", 0.6921, 0.4092, 0.7754], ["P", "1a", 0.9037, 0.2018, 0.2738], ["Te", "1a", 0.1337, 0.1391, 0.5922], ["Te", "1a", 0.6603, 0.6415, 0.0678], ["O", "1a", 0.0444, 0.258, 0.2851], ["O", "1a", 0.0632, 0.9091, 0.7724], ["O", "1a", 0.1394, 0.5521, 0.9618], ["O", "1a", 0.1765, 0.7639, 0.1061], ["O", "1a", 0.258, 0.0631, 0.7721], ["O", "1a", 0.2586, 0.4065, 0.2815], ["O", "1a", 0.3222, 0.6723, 0.6264], ["O", "1a", 0.3362, 0.1469, 0.965], ["O", "1a", 0.341, 0.6211, 0.3321], ["O", "1a", 0.3995, 0.0584, 0.283], ["O", "1a", 0.4299, 0.2873, 0.6161], ["O", "1a", 0.5441, 0.3397, 0.9438], ["O", "1a", 0.5971, 0.9344, 0.7808], ["O", "1a", 0.6056, 0.7201, 0.283], ["O", "1a", 0.6182, 0.8718, 0.467], ["O", "1a", 0.6919, 0.4278, 0.5944], ["O", "1a", 0.7008, 0.3879, 0.2828], ["O", "1a", 0.7012, 0.5834, 0.7813], ["O", "1a", 0.7579, 0.9614, 0.1134], ["O", "1a", 0.8644, 0.0345, 0.4407], ["O", "1a", 0.9064, 0.2465, 0.7782], ["O", "1a", 0.9513, 0.1934, 0.0896], ["O", "1a", 0.9728, 0.694, 0.7327], ["O", "1a", 0.9979, 0.6327, 0.4451]], "relaxed_in": "r²SCAN+U (U = 2.4 eV on Ni and 1 eV on Cr)", "starting_structure": "a calculated one from the Alexandria database"}, "ground_state": {"method": "r²SCAN+U", "program": "dft", "energy_above_hull_meV_per_atom": 92, "band_gap_eV": 1.35, "band_gap_with_spin_orbit_eV": 1.24, "magnetic_order": "ferrimagnetic", "kind_of_order_is_decided_in_this_method": false}, "notes_on_the_results": {"notes": ["With 2% less and more volume (steps of 0.02 in ln V), and the shape and atoms relaxed, in the same magnetic order, the pressure changes by +1.19 and −1.10 GPa, which is a bulk modulus of 57.1 GPa. Each 1% of volume changes a by 0.42%, b by 0.36% and c by 0.29%, and the angles too.", "The r²SCAN+U gap changes by −41 meV when squeezed and by +27 meV when stretched. Those make no single slope. The squeezed side alone gives a dE/d ln V of 2.03 eV and the stretched side 1.35, and neither counts as a result.", "The least direct gap changes by +24 meV when squeezed and by −49 meV when stretched. Those make no single slope. The squeezed side alone gives a dE/d ln V of −1.18 eV and the stretched side −2.45, and neither counts as a result.", "The integral of the spin density's size, which is 0.34 μB per atom, changes by −0.11% when squeezed and by +0.09% when stretched, so d ln m/d ln V is 0.05. The net moment doesn't change.", "The remaining notes are on the crystal's structure and ground state.", "The crystal's relaxation moved far from the starting structure.", "The crystal's relaxation began in space group R3 with 36 atoms in the primitive cell, and didn't keep that symmetry.", "The magnetic order is undecided, since the lowest states are too close to rank with confidence.", "The ground state's band edges weren't searched for again with spin–orbit coupling, so its gap with that may be too wide."]}, "run_times": {"this_property": ["r²SCAN+U relaxation in a fixed cell, 11 runs (36 atoms, 108 k-points, spin-polarised): from 2.7 min (1 step) to 14 min (7 steps) on 16 vCPUs, summing to 80 min.", "r²SCAN+U single point with band energies, 3 runs (36 atoms, 108 k-points, spin-polarised): from 92 s (bands at 48 k-points) to 2.0 min (bands at 50 k-points) on 16 vCPUs (AMD EPYC), summing to 5.2 min.", "Together these used 23 vCPU-hours."]}}